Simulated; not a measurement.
{"formula": "Dy3CuGeSe7", "space_group": "P6_3", "property": "point defect", "of": {"defect": "Cu vacancy"}, "method": {"name": "HSE06 supercell at one k-point, with the atoms held where r²SCAN left them after a search in PBEsol, and corrected for its size", "program": "VASP 6.6.1, with our DFT code for the band gap and the permittivities, and pydefect 0.10.1 for the correction", "known_error": "This sort of defect wasn't checked systematically, but donors' levels deeper than 0.1 eV were 0.3 eV from measured ones on average, and anion vacancies' 0.5 eV; it binds localised holes less deeply than our study in r²SCAN, by up to 2 eV in the widest gaps."}, "notes": ["Charges from +1 to −1 were calculated, in a supercell of 48 atoms whose images lie 10.2 Å apart. There, at one mean-value k-point, away from Γ, VASP relaxed nine defect structures with PBEsol, and then, with r²SCAN, the best at each charge that the defect held. A relaxation stops, often at its first step in the second functional, once it is predicted to gain under 4 meV more in the first or 8 meV in the second, and that gain is counted. One that runs out of steps may have up to 50 meV left. The size correction (after Kumagai and Oba) uses a static permittivity of 16.3 to 16.6 by axis.", "The remaining notes are on the crystal's structure and ground state.", "Dy is calculated as trivalent, with its 4f electrons held in the core, so their moment and levels are left out. Its PAW file is pslibrary's, regenerated with an added f projector that was set by agreement with VASP.", "r²SCAN puts Cu's and Ag's filled d levels too high, so such a compound's gap is typically 0.6 to 1.1 eV too narrow, and can close."], "caution": "Some of these results are doubtful; see the notes after them.", "values": {"host_band_gap_eV": 2.04, "stable_charges": [1, -1], "further_charges_may_be_stable": true, "transition_levels": [{"charges": "+1/-1", "above_valence_band_eV": 0.22, "below_conduction_band_eV": 1.82}]}, "structure": {"cell": {"a": 10.234, "c": 6.168}, "sites": [["Dy", "6c", 0.1411, 0.3574, 0], ["Cu", "2a", 0, 0, 0.4271], ["Ge", "2b", "1/3", "2/3", 0.5832], ["Se", "2b", "1/3", "2/3", 0.2031], ["Se", "6c", 0.0931, 0.5719, 0.746], ["Se", "6c", 0.107, 0.262, 0.4485]], "relaxed_in": "r²SCAN", "starting_structure": "a measured one from the Crystallography Open Database"}, "ground_state": {"method": "r²SCAN", "program": "our DFT code", "energy_above_hull_meV_per_atom": 7, "magnetic_order_without_4f_moments": "none"}, "notes_on_the_results": {"notes": ["VASP then ran HSE06 on four of the defect's structures and on the perfect cell, with the atoms held. Those are the states that were stable in r²SCAN or might become so, and the hybrid hasn't tested any other charge. The valence-band top is the perfect cell's highest level, moved by r²SCAN's step from its k-point to the true top, and the gap of 2.0 eV is HSE06's by our DFT code. The 4f electrons of Dy are held in the core, so any band edge, level or trapping that they would bring is left out.", "As the Fermi level rises through the gap, the defect's charge goes from +1 to −1. (+1/−1) lies 0.22 eV above the valence-band top and 1.82 eV below the conduction-band bottom. It takes more than one electron at once, but there the charge 0 lies 0.01 eV higher, so near that a negative U isn't shown.", "Counting from the valence-band top, the study from r²SCAN's energies, in the same gap, has (0/−1) at 0.23 eV. That study's energy at a charge of 0 isn't plain r²SCAN's, whose self-interaction tends to spread a carrier. The trapped hole's energy is taken from its orbital, as calculated in the same structure without that carrier.", "At a charge of −1, its 3 nearest Se (at first 2.34 Å away) move about 0.05 Å inwards. At a charge of +1, its 3 nearest Se (at first 2.34 Å away) move by up to 0.2 Å outwards and 0.8 Å inwards, and two Se have formed a bond of 2.44 Å.", "No starting structure put a second hole into the first one's distortion, so a state with two may lie lower than any here, which would deepen its level or add one."]}, "run_times": {"this_property": ["Our DFT code, r²SCAN single point (24 atoms, 36 k-points): 47 s on 4 vCPUs (AMD EPYC).", "Our DFT code, HSE06 single point with band energies (24 atoms, 45 k-points, bands at 2 k-points): 5.0 min on 32 vCPUs (AMD EPYC).", "Our DFT code, r²SCAN single point with band energies (24 atoms, 45 k-points, bands at 4 k-points): 56 s on 4 vCPUs (AMD EPYC).", "Our DFT code, r²SCAN DFPT Γ-point phonons, permittivity and Born charges with their ground state (24 atoms, 45 k-points, 288-point k-mesh for the field's response in a reduced basis): 59 min on 16 vCPUs (AMD EPYC).", "pydefect, finite-size charge corrections, 17 runs: 2 to 4 s each on 4 vCPUs, summing to 48 s.", "Its runs, timed or not, include those on the perfect crystal, and the semilocal search for the defect's structures."]}}